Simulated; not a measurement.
{"formula": "KI", "space_group": "Fm-3m", "property": "the elastic constants, and the bulk, shear and Young's moduli", "method": {"name": "small strains, starting from the crystal as relaxed in BLYP", "program": "our DFT code", "run_in": "BLYP", "as_run": ["Our DFT code strained the relaxed crystal, in BLYP."], "in_general": "The cell is strained slightly along each independent direction, its atoms are relaxed, and the elastic constants are read from the stresses, in the ground state's own method and magnetic order. The moduli are Hill's means for a dense polycrystal at 0 K. They say how a perfect crystal gives at first, and nothing of when it yields or breaks. Our DFT code, VASP or ABINIT gives the forces and stresses, and our own scripts fit the constants to them. Outside our DFT code they also relax the atoms, and they correct VASP's stress for its cutoff."}, "notes": ["Our DFT code strained the relaxed crystal, in BLYP."], "structure": {"cell": {"a": 7.331}, "sites": [["K", "4a", 0, 0, 0], ["I", "4b", 0.5, 0.5, 0.5]], "relaxed_in": "BLYP", "starting_structure": "a measured one from the Crystallography Open Database"}, "values": {"bulk_modulus_in_GPa": 9, "shear_modulus_in_GPa": 5, "Young's_modulus_in_GPa": 13}, "notes_on_the_results": {"notes": ["Elastic constants in GPa (atoms relaxed under strains of about 1%): C₁₁ = 19.6, C₁₂ = 3.9, C₄₄ = 4.1.", "A polycrystal, by Hill's mean: bulk modulus 9.2 GPa, shear modulus 5.3 GPa, Young's modulus 13.3 GPa, Poisson's ratio 0.26."]}, "run_times": {"this_calculation": ["Our DFT code, BLYP relaxation in a fixed cell for the elastic constants, 2 runs (2 atoms, 6×6×6 k-mesh, 1 step): 6 s each on 4 vCPUs (Intel Xeon)."]}}